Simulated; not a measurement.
{"formula": "CdAlAsSe", "space_group": "R3m", "property": "point defect", "of": {"defect": "In on Cd's site"}, "method": {"name": "HSE06 supercell at one k-point, with the atoms held where r²SCAN+rVV10 left them after a search in PBEsol, and corrected for its size", "program": "VASP 6.6.1, with our DFT code for the band gap and the permittivities, and pydefect 0.10.1 for the correction", "known_error": "Twenty donors' levels were 0.13 eV from measured ones on average, but the eight deeper than 0.1 eV were 0.3 off and the worst 1.2."}, "notes": ["Charges from +1 to −1 were calculated, in a supercell of 48 atoms whose images lie 11.0 Å apart. There, at one mean-value k-point, away from Γ, VASP relaxed ten defect structures with PBEsol, and then, with r²SCAN+rVV10, the best at each charge that the defect held. A relaxation stops, often at its first step in the second functional, once it is predicted to gain under 4 meV more in the first or 8 meV in the second, and that gain is counted. One that runs out of steps may have up to 50 meV left. The size correction (after Kumagai and Oba) uses a static permittivity of 10.0 to 10.5 by axis.", "Only the nearest neighbours are listed, so longer bonds may be left out.", "A shallow level's depth isn't the hybrid's own, since the model takes its mass and permittivity from the study in r²SCAN.", "The remaining notes are on the crystal's structure and ground state.", "The gap in r²SCAN+rVV10 is typically 20 to 30% too narrow, by our tests."], "values": {"host_band_gap_eV": 2.01, "stable_charges": [1, 0], "transition_levels": [{"charges": "+1/0", "above_valence_band_eV": 1.99, "below_conduction_band_eV": 0.02, "kind": "shallow donor"}]}, "structure": {"cell": {"a": 4.104, "c": 20.663}, "sites": [["Cd", "3a", 0, 0, 0], ["Al", "3a", 0, 0, 0.4935], ["As", "3a", 0, 0, 0.1254], ["Se", "3a", 0, 0, 0.6105]], "relaxed_in": "r²SCAN+rVV10", "starting_structure": "a calculated one, made by putting other elements into a structure from the Materials Project or the Crystallography Open Database and relaxing it with the learned potential PET-OMat"}, "ground_state": {"method": "r²SCAN+rVV10", "program": "our DFT code", "energy_above_hull_meV_per_atom": 11, "magnetic_order": "none"}, "notes_on_the_results": {"notes": ["VASP then ran HSE06 on three of the defect's structures and on the perfect cell, with the atoms held. Those are the states that were stable in r²SCAN or might become so, and the hybrid hasn't tested any other charge. The valence-band top is the perfect cell's highest level, moved by r²SCAN's step from its k-point to the true top, and the gap of 2.0 eV is HSE06's by our DFT code.", "As the Fermi level rises through the gap, the defect's charge goes from +1 to 0. (+1/0) is shallow: no deeper state of its electron was found, and a hydrogen-like model with a calculated band mass of 0.13 free-electron masses binds it by roughly 0.017 eV. No negative state was found to be stable in the gap (though the crossing (+1/−1) lies only 0.20 eV inside the conduction band).", "Counting from the valence-band top, the study from r²SCAN+rVV10's energies, in the same gap, has (+1/0) shallow, about 0.017 eV from the conduction-band bottom by a hydrogen-like model.", "At a charge of +1, it has 3 Se at 2.59 Å and 1 As at 2.61 Å, where Cd had 1 As at 2.59 Å and 3 Se at 2.64 Å."]}, "run_times": {"this_property": ["Our DFT code, r²SCAN single point, 2 runs (4 atoms): 6 s (108 k-points) and 7 s (400 k-points) on 4 vCPUs (Intel Xeon 6975P-C).", "Our DFT code, r²SCAN single point with band energies, 3 runs (4 atoms): from 4 s (108 k-points, bands at 3 k-points) to 10 s (108 k-points, bands at 68 k-points) on 4 vCPUs, summing to 21 s.", "Our DFT code, HSE06 single point (4 atoms, 108 k-points): 13 s on 16 vCPUs (AMD EPYC).", "Our DFT code, r²SCAN DFPT Γ-point phonons, permittivity and Born charges with their ground state (4 atoms, 196 k-points, 9×9×9 k-mesh for the density and further k-points of its own for the field's response): 78 s on 4 vCPUs (AMD EPYC).", "pydefect, finite-size charge corrections, 17 runs: 2 to 3 s each on 4 vCPUs, summing to 42 s.", "Its runs, timed or not, include those on the perfect crystal, and the semilocal search for the defect's structures."]}}